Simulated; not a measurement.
{"formula": "Nb14RhPt", "space_group": "Cmmm", "property": "plasma frequency and Fermi velocity", "method": {"name": "r²SCAN", "program": "The DFT code and BoltzTraP2 26.3.1", "known_error": "In our tests on 28 metals, its plasma frequencies missed the measured ones by 13% in the median and were mostly too high, most of all in the magnets Fe and FeSn, at 1.7 and 2.6 times the measured."}, "notes": ["BoltzTraP2 interpolated the bands from 6400 irreducible k-points. The sums over the Fermi surface are at 300 K, without spin–orbit coupling. The plasma frequency is Drude's, unscreened. All electrons are taken to have one mean free path λ, which isn't calculated. Correlations that make electrons heavier are left out."], "structure": {"cell": {"a": 6.608, "b": 9.301, "c": 9.101}, "sites": [["Nb", "2a", 0, 0, 0], ["Nb", "2b", 0.5, 0, 0], ["Nb", "4e", 0.25, 0.25, 0], ["Nb", "4f", 0.25, 0.25, 0.5], ["Nb", "8n", 0, 0.249, 0.2556], ["Nb", "8o", 0.2535, 0, 0.2549], ["Rh", "2c", 0.5, 0, 0.5], ["Pt", "2d", 0, 0, 0.5]], "relaxed_in": "r²SCAN", "starting_structure": "a calculated one from the Alexandria database"}, "values": {"plasma_frequency_eV": 5.24, "rms_fermi_velocity_1e5_m_per_s": 4.73, "resistivity_times_mean_free_path_1e-16_ohm_m2": 9.2, "lowest_plasma_frequency_eV": 4.57, "highest_plasma_frequency_eV": 5.93, "resistivity_times_mean_free_path_along_best_axis_1e-16_ohm_m2": 7.4, "resistivity_times_mean_free_path_along_worst_axis_1e-16_ohm_m2": 12.3}, "ground_state": {"method": "r²SCAN", "program": "dft", "energy_above_hull_meV_per_atom": 35, "magnetic_order": "none"}, "notes_on_the_results": {"notes": ["The plasma frequency is 5.93 eV along a, 5.15 along b and 4.57 along c, with a root mean square of 5.24. On their own k-mesh, these sums have 0.82 states per eV and atom at the Fermi level.", "The resistivity times λ is 7.40 × 10⁻¹⁶ Ω m² along a, 9.13 along b and 12.3 along c, with a harmonic mean of 9.20."]}, "run_times": {"this_property": ["r²SCAN single point with band energies, 21 runs (16 atoms, 180 k-points): from 10 s (bands at 60 k-points) to 97 s (bands at 772 k-points) on 16 vCPUs, summing to 14 min.", "BoltzTraP2, band interpolation and Boltzmann transport, 5 runs (16 atoms, 14 bands): from 4 s (60 irreducible k-points) to 34 s (2,316 irreducible k-points) on 4 vCPUs (AMD EPYC), summing to 59 s.", "BoltzTraP2, band interpolation and Boltzmann transport (16 atoms, 14 bands, 6,400 irreducible k-points): 2.4 min on 32 vCPUs (Intel Xeon).", "Together these used 5.1 vCPU-hours."]}}